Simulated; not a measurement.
{"property": "local vibrational modes of a defect", "host": "bulk 2H-WSe₂", "formula": "WSe2", "defect": "Cl on a site of Se paired with O on a site of Se", "symbol": "Cl_Se–O_Se", "charge": "+1", "space_group_of_the_host": "P6_3/mmc", "series": ["Local modes of O on a site of Se paired with another defect, in bulk 2H-WSe₂", "Local modes of Cl_Se–O_Se in bulk 2H-WSe₂, by charge", "Local modes of Cl_Se–O_Se(+1) across hosts"], "method": "Every value is calculated by DFT, and not measured, in the plane-wave PAW program VASP 6.6.1, and is in the meta-GGA r²SCAN unless it's under another method's name. The cell has 72 sites, on the measured lattice (Schutte et al., Journal of Solid State Chemistry, 1987, doi:10.1016/0022-4596(87)90057-0), with one mean-value k-point, a cutoff of 500 eV and the PAW files Cl_GW, O_GW_new, Se_GW and W_sv_GW. Its charge has a uniform background, and its forces no correction for that. Each run began with a rough one in PBEsol, from neutral atoms, whose mismatch in charge can set off a BRMIX warning there. The form and spin that it starts from were the lowest at this charge in HSE06, in a search of many sites, shapes and spins in our DFT code, on an earlier build, in which this charge is stable for some Fermi levels. That leaves out states whose carrier spreads into the host's bands. Such a search misses a lower form in about 4% of cases. r²SCAN relaxed that start, and moved each light atom (O#2 and Cl#1) by ±0.02 Å along three axes. The other force constants began as the perfect supercell's in r²SCAN, with guessed springs for new bonds. Those that a local mode needs were then calculated, by further moves along it, until at least 95% of it lay along calculated moves. That analysis is by our own code. To compare methods, the screened hybrid HSE06 and the GGAs PBEsol and RPBE were each set to relax the defect in that cell, and to move it there along the highest of those modes, up to three (only the highest of a degenerate set), allowing for a small change in their shape. All keep that one lattice. Each method's own would change its values. There is no dispersion term, spin–orbit coupling, temperature or zero-point expansion of the lattice.", "lab_check": "For modes of heavier atoms, r²SCAN passed a check against 45 measured lines in semiconductors, with none in an oxide. It found no mode for one. Its harmonic values of the rest were 2.0% off on average and 9% at worst, and its changes between defects in one host were 8% off, with the right sign in 269 of the 270 that were over 3%. HSE06 was about 2% off, and PBEsol and RPBE 3 to 4% too low. Over both H and heavier atoms, 45 isotope shifts were 4.6% off. Most of the measured lines were read in abstracts, reviews and tables, and no mode in a gap of the host's bands was among them.", "known_error": "In 95 defects in oxides, nitrides and other crystals with wide gaps, a cell of about twice this size changed local modes by 0.5% on average and 2.6% at most, but for one that relaxed otherwise. A 2×2×2 k-mesh changed those of about 120 defects by 0.2% on average and 3% at most. Harder PAW files at 950 eV changed 115 defects' modes by 0.5% on average and 7% at most. Moving every atom changed three defects' by at most 0.2%. A mode near a band's edge can count as local in one cell and not in another, and one can be missed if it's weakly localised, above all in a gap, or if it lies mostly on a displaced neighbour. Under 1,000 cm⁻¹ HSE06's values, which come from its forces, are now and then rough. ", "definitions": "A local mode here lies outside the perfect crystal's phonon bands (over 1% above their top, or in a gap and 2.5% clear of them), and has at least 30% of its kinetic energy on the light atoms and their neighbours. The defect's other atoms may have modes of their own, which are given apart, and only where they were calculated and lie over 2% above the bands. The point group is that of the atoms within about 3 Å of the defect, to 0.05 Å. Modes that it makes degenerate are given as one, at their mean, since the cell's shape and its k-points can split them, and can lower the point group too. Wavenumbers are harmonic unless they're called anharmonic, and are for each element's commonest isotope. Whether a mode shows in infrared absorption or Raman scattering isn't calculated. A light atom's force constants and own wavenumbers are with every other atom held, along its three principal axes, and aren't lines of a spectrum. Its quartiles are those of the wavenumbers among which its kinetic energy along that axis is shared once all atoms move. Inside the host's bands these are rough, since they rest mostly on the perfect crystal's force constants, and are no sharp lines. A small v is a vacancy.", "structure_in_r²SCAN": {"shape": "One Cl lies on a 3-fold site of Se, with 3 W at 2.49 Å and 1 O at 2.71 Å. One O lies 0.71 Å from a 3-fold site of Se, with 3 W at 2.06 Å. Those two atoms are 2.71 Å apart.", "point_group": "C3v", "atoms_Å": {"Cl#1": "0.000 0.000 0.000", "O#2": "0.001 -0.001 -2.711", "W#3": "1.560 -0.905 -1.720", "W#4": "-0.004 1.802 -1.719", "W#5": "-1.562 -0.900 -1.718"}, "largest_force_left_eV/Å": 0.004}, "electrons_in_r²SCAN": {"net_spin_μB": 0, "least_gap_within_one_spin_at_the_k_point_eV": 1.46, "energies_of_other_net_spins_above_it_unrelaxed_eV": {"2 μB": 1.45}}, "top_of_the_host's_phonon_bands_in_r²SCAN": "313 cm⁻¹, from the force constants of a perfect cell of 120 sites. Those lack the long-range field of the longest longitudinal optical waves, which may lie higher, or in a gap. Without that field a gap among the optical bands can also close, and a mode in it then isn't listed.", "local_modes": [{"r²SCAN_wavenumber_cm⁻¹": 521, "degeneracy": 1, "lies": "66% above the host's phonon bands", "shares_of_its_kinetic_energy": {"O#2": 0.9, "Cl#1": 0.05}, "moves_for_a_longest_of_1": {"Cl#1": "0.00 0.00 0.16", "O#2": "0.00 0.00 -1.00"}, "changes_of_bonds_with_those_moves": {"O#2–W#4": 0.52, "O#2–W#3": 0.52, "O#2–W#5": 0.52, "Cl#1–W#5": 0.11, "Cl#1–W#4": 0.12, "Cl#1–W#3": 0.12, "Cl#1–O#2": 1.16}, "direction_of_O#2's_move": "0° from the c axis", "isotopes_in_r²SCAN": [{"change": "¹⁸O in place of ¹⁶O at O#2", "wavenumber_cm⁻¹": 494, "shift_cm⁻¹": -26.8}, {"change": "³⁷Cl in place of ³⁵Cl at Cl#1", "wavenumber_cm⁻¹": 520, "shift_cm⁻¹": -0.7}], "by_method_cm⁻¹": {"r²SCAN": 521, "HSE06": 533, "PBEsol": 511, "RPBE": 498}, "methods'_range_as_%_of_their_mean": 6.7}, {"r²SCAN_wavenumber_cm⁻¹": 506, "degeneracy": 2, "split_in_this_cell_into_cm⁻¹": [507, 505], "lies": "62% above the host's phonon bands", "shares_of_its_kinetic_energy": {"O#2": 0.95}, "isotopes_in_r²SCAN": [{"change": "¹⁸O in place of ¹⁶O at O#2", "wavenumber_cm⁻¹": 478, "shift_cm⁻¹": -27.6}], "by_method_cm⁻¹": {"r²SCAN": 507, "HSE06": 514, "PBEsol": 499, "RPBE": 487}, "methods'_range_as_%_of_their_mean": 5.4}, {"r²SCAN_wavenumber_cm⁻¹": 317, "degeneracy": 1, "lies": "1% above the host's phonon bands, but so near them that the longest longitudinal optical waves, which the cell lacks, may reach it", "shares_of_its_kinetic_energy": {"Cl#1": 0.25, "W#4": 0.04, "W#5": 0.04, "W#3": 0.04}, "moves_for_a_longest_of_1": {"Cl#1": "0.00 0.00 1.00", "O#2": "0.00 0.00 0.15", "W#3": "0.01 0.00 -0.18", "W#4": "0.00 0.01 -0.18", "W#5": "-0.01 0.00 -0.18"}, "changes_of_bonds_with_those_moves": {"O#2–W#4": -0.15, "O#2–W#3": -0.15, "O#2–W#5": -0.15, "Cl#1–W#5": 0.82, "Cl#1–W#4": 0.82, "Cl#1–W#3": 0.82, "Cl#1–O#2": 0.85}, "direction_of_Cl#1's_move": "0° from the c axis", "isotopes_in_r²SCAN": [{"change": "³⁷Cl in place of ³⁵Cl at Cl#1", "no_value": "It then mixes with other modes, or no longer counts as local."}], "by_method_cm⁻¹": {"r²SCAN": 317, "HSE06": 326, "PBEsol": 310, "RPBE": 307}, "methods'_range_as_%_of_their_mean": 6.0}, {"r²SCAN_wavenumber_cm⁻¹": 160, "degeneracy": 1, "lies": "in the gap between the host's phonon bands, from 147 to 175 cm⁻¹", "motion": "It's mostly a motion of other atoms, with under a tenth of its kinetic energy on O#2 and Cl#1.", "shares_of_its_kinetic_energy": {"W#3": 0.23, "W#4": 0.22, "W#5": 0.2}, "moves_for_a_longest_of_1": {"Cl#1": "-0.02 -0.02 0.38", "O#2": "-0.01 -0.01 -0.79", "W#3": "-0.84 0.54 -0.03", "W#4": "0.09 -0.98 -0.01", "W#5": "0.81 0.43 0.00"}, "changes_of_bonds_with_those_moves": {"O#2–W#4": -0.47, "O#2–W#3": -0.5, "O#2–W#5": -0.43, "Cl#1–W#5": -0.43, "Cl#1–W#4": -0.43, "Cl#1–W#3": -0.43, "Cl#1–O#2": 1.17}}], "light_atoms_in_r²SCAN": [{"atom": "O#2", "neighbours_Å": {"W#4": 2.058, "W#3": 2.058, "W#5": 2.058}, "principal_axes": [{"axis": "0.00 0.00 1.00", "force_constant_eV/Å²": 14.7, "own_wavenumber_cm⁻¹": 500, "quartiles_cm⁻¹": [520, 520, 520]}, {"axis": "-0.68 0.74 0.00", "force_constant_eV/Å²": 14.5, "own_wavenumber_cm⁻¹": 496, "quartiles_cm⁻¹": [510, 510, 510]}, {"axis": "0.74 0.68 0.00", "force_constant_eV/Å²": 14.4, "own_wavenumber_cm⁻¹": 494, "quartiles_cm⁻¹": [500, 500, 500]}]}, {"atom": "Cl#1", "neighbours_Å": {"W#5": 2.49, "W#4": 2.49, "W#3": 2.492, "O#2": 2.711}, "principal_axes": [{"axis": "0.01 0.00 1.00", "force_constant_eV/Å²": 11.5, "own_wavenumber_cm⁻¹": 299, "quartiles_cm⁻¹": [290, 290, 320]}, {"axis": "-0.65 0.76 0.01", "force_constant_eV/Å²": 7.91, "own_wavenumber_cm⁻¹": 248, "quartiles_cm⁻¹": [240, 260, 270]}, {"axis": "0.76 0.65 -0.01", "force_constant_eV/Å²": 7.79, "own_wavenumber_cm⁻¹": 246, "quartiles_cm⁻¹": [240, 260, 270]}]}], "bonds_by_method_Å": {"mean from O#2 to W#4, W#3 and W#5": {"r²SCAN": 2.058, "HSE06": 2.051, "PBEsol": 2.057, "RPBE": 2.077}, "mean from Cl#1 to W#5, W#4 and W#3": {"r²SCAN": 2.491, "HSE06": 2.473, "PBEsol": 2.475, "RPBE": 2.499}}, "host_crystal": {"primitive_cell_Å": ["3.2820 0.0000 0.0000", "-1.6410 2.8423 0.0000", "0.0000 0.0000 12.9600"], "supercell_matrices": {"72 sites": [[-2, 2, 0], [-4, -2, 0], [1, 0, 1]]}}, "run_times": ["r²SCAN relaxation, force constants and local modes, in VASP, in the small cell (72 atoms): 1,830 s on 32 vCPUs (AMD EPYC).", "HSE06 relaxation and displacements, in VASP, in the small cell (72 atoms): 10,783 s on 32 vCPUs (AMD EPYC).", "PBEsol relaxation and displacements, in VASP, in the small cell (72 atoms): 625 s on 16 vCPUs (AMD EPYC).", "RPBE relaxation and displacements, in VASP, in the small cell (72 atoms): 833 s on 16 vCPUs (AMD EPYC).", "r²SCAN single point at another spin, in VASP, in the small cell (72 atoms): 248 s on 32 vCPUs (AMD EPYC)."]}